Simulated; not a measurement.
{"formula": "Rb2TiTeSe2", "space_group": "C2/m", "property": "orbital make-up of the electronic states", "method": {"name": "r²SCAN+rVV10, with Löwdin's projections of the states", "program": "our DFT code", "known_error": "In our tests on 61 crystals, our DFT code and VASP agreed within 0.05 eV on a centre and 1 point on a share nine times in ten, but another choice of orbitals often changes a share by 10 to 60% of itself, and typically moves a centre by 0.1 eV, or by 0.3 for an early metal's d and 0.7 for a metal's p."}, "notes": ["Our DFT code projects the states on free atoms' orbitals, made orthogonal by Löwdin's method, and our own script averages over energy, so counts and shares are approximate.", "A shell's centre is the mean energy of the middle 80% of its filled states, over all its element's atoms, and its marks are the means around their 10% and 90% points. Its count includes its share of the bonds, so a formally empty shell has one too.", "Energies are from the valence-band top, and states are counted down to −17 eV. A shell may have gaps between its marks, so its centre is a mean and needn't be a level. Weight in a distant band can pull a mark far out, and the centre too.", "The shares of the highest filled and the lowest empty state are means over any states that are degenerate with them. Those within 0.3 eV can differ, since a flatter band nearby can outweigh that state.", "The rest of the states lies in shells that aren't named, such as most elements' outer s, or in no orbital, as between the atoms. Most metals' empty p shells aren't projected on, so their neighbours' counts and shares take in part of that weight.", "These states are calculated without spin–orbit coupling, which would split Rb 4p, Se 4p and Te 5p.", "The remaining notes are on the crystal's structure and ground state.", "Without spin–orbit coupling, a narrow gap in r²SCAN+rVV10 of a compound of Sb, Te, Hg or Tl can be too wide as well as too narrow."], "structure": {"cell": {"a": 14.178, "b": 7.263, "c": 10.28, "beta": 124.23}, "sites": [["Rb", "4i", 0.0775, 0, 0.3614], ["Rb", "4i", 0.2953, 0, 0.1649], ["Ti", "4i", 0.3831, 0, 0.8234], ["Te", "4i", 0.3866, 0, 0.5776], ["Se", "4g", 0, 0.2477, 0], ["Se", "4i", 0.2003, 0, 0.7699]], "relaxed_in": "r²SCAN+rVV10", "starting_structure": "a calculated one from the Open Quantum Materials Database"}, "values": {"filled_shells": {"Rb 4p": {"electrons_per_atom": 6.0, "centre_eV": -10.52, "lower_mark_eV": -10.7, "upper_mark_eV": -10.3}, "Ti 3d": {"electrons_per_atom": 2.7, "centre_eV": -1.75, "lower_mark_eV": null, "upper_mark_eV": -0.8}, "Te 5s": {"electrons_per_atom": 1.8, "centre_eV": -9.33, "lower_mark_eV": -10.1, "upper_mark_eV": -9.1}, "Te 5p": {"electrons_per_atom": 4.8, "centre_eV": -0.83, "lower_mark_eV": -1.8, "upper_mark_eV": -0.1}, "Se 4p": {"electrons_per_atom": 4.8, "centre_eV": -1.83, "lower_mark_eV": -3.0, "upper_mark_eV": -0.6}}, "shares_within_0.3_eV_of_the_valence_band_top_percent": {"Te 5p": 64, "Se 4p": 28, "Ti 3d": 5, "the rest": 3}, "shares_within_0.3_eV_of_the_conduction_band_bottom_percent": {"Ti 3d": 86, "Se 4p": 5, "Te 5p": 1, "the rest": 8}, "shares_of_the_highest_filled_state_percent": {"Te 5p": 74, "Se 4p": 17, "Ti 3d": 8, "the rest": 2}, "shares_of_the_lowest_empty_state_percent": {"Ti 3d": 87, "Se 4p": 5, "Te 5p": 1, "the rest": 7}}, "ground_state": {"method": "r²SCAN+rVV10", "program": "our DFT code", "energy_above_hull_meV_per_atom": 45, "magnetic_order": "none"}, "notes_on_the_results": {"notes": ["Part of Ti 3d lies far down, among the s bands, which pull its lower mark down to −4.9 eV, so that isn't given as a value.", "The highest energy at which Rb 4p holds most of the states is −10.23 eV, and the next band begins 0.80 eV above that.", "The remaining notes are on the crystal's structure and ground state.", "The crystal's relaxation began in space group P-1 with 12 atoms in the primitive cell, and ended within 0.03 Å of the higher symmetry of space group C2/m.", "The crystal lies 45 meV per atom above another structure of this formula, one built by analogy with a form of Rb₂TiTeS₂, in space group Cmcm."]}, "run_times": {"this_property": ["Our DFT code, r²SCAN+rVV10 single point with density of states (12 atoms, 48 k-points, 504-point k-mesh for the density of states): 2.2 min on 16 vCPUs (Intel Xeon)."]}}